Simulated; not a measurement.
{"formula": "TiVO4", "space_group": "P2_1/c", "property": "surface energy and band edges", "of": {"face": "(1 0 -1)", "termination": "2 O, with TiV at 0.90 Å beneath it as cut"}, "method": {"name": "r²SCAN+U (U = 1.4 eV on Ti and 1 eV on V) on a slab, with HSE06 for the band edges that are marked so", "program": "dft", "known_error": "Magnets with a gap are untested, and on ten faces of other crystals ionisation energies were on average 0.8 eV too low in r²SCAN and 0.4 eV off in HSE06, and up to 1.7 and 1.1 too low. No slab in those tests had a U."}, "notes": ["The slab was started in the crystal's magnetic order, and no other was tried at the face.", "The band edges are the crystal's own, and leave out the face's states in the gap.", "The moments are sizes, for each element's outermost atoms, however deep those lie. Each is within a sphere whose radius is about 0.4 of its atom's shortest bond, so a change in that bond at the face changes the value by that alone.", "The cut breaks 7.4 Ti–O (1.95 Å) and 7.4 V–O (1.89 Å) bonds per nm², for the two new faces together.", "The slab is bare and stoichiometric. A learned potential (PET-OMat) chose its cut and starting positions, from which r²SCAN+U relaxed it, with its middle held. A reconstruction may have been missed.", "The remaining notes are on the crystal's structure and ground state.", "r²SCAN+U can choose the wrong magnetic order, or give one to a crystal that really has none.", "A U can give moments to a compound with one d electron that really has none, as it does the metal SrVO₃, and VO₂, whose ions really pair."], "caution": "Some of these results are doubtful; see the notes after them.", "values": {"surface_energy_J_per_m2": 0.93, "ionisation_energy_eV": 6.85, "electron_affinity_eV": 6.06, "ionisation_energy_hse06_eV": 8.16, "electron_affinity_hse06_eV": 5.87, "gap_at_face_eV": 0.12, "filled_surface_states_above_valence_top_eV": 0.68, "tensile_surface_stress_averaged_over_directions_N_per_m": 0.5, "outer_atoms_move_out_from_slab_middle_A": {"O": 0.05}, "moment_within_spheres_of_topmost_atoms_μB": {"V": 0.68}, "their_moment_within_spheres_in_the_crystal_μB": {"V": 0.82}}, "structure": {"cell": {"a": 5.413, "b": 4.524, "c": 5.413, "beta": 113.52}, "sites": [["Ti", "2a", 0, 0, 0], ["V", "2d", 0.5, 0, 0.5], ["O", "4e", 0.1523, 0.1946, 0.3472], ["O", "4e", 0.3525, 0.705, 0.6488]], "relaxed_in": "r²SCAN+U (U = 1.4 eV on Ti and 1 eV on V)", "starting_structure": "a calculated one from the Alexandria database", "slab": {"atoms": 120, "thickness_A": 22.6, "surface_cell": {"a": 4.52, "b": 11.87, "gamma": 90.0}}}, "ground_state": {"method": "r²SCAN+U", "program": "dft", "energy_above_hull_meV_per_atom": 20, "magnetic_order": "antiferromagnetic"}, "notes_on_the_results": {"notes": ["In HSE06 the crystal and the slab may have their open shells in different states, so its band edges are less sure.", "In the slab's middle, the orbitals that have a U started from the crystal's own filling. Near its faces they went on from a thinner slab's, which had started from that too. The free atoms were slightly shaken. Some or all of the outer V ions ended in another filling than the crystal's. The outer ions' other fillings weren't searched, and one may lie lower.", "The remaining notes are on the crystal's structure and ground state.", "Another structure of this formula, one from Alexandria in space group C2/m, lies 15 meV per atom below the crystal."]}, "run_times": {"this_property": ["The learned potential PET-OMat, first guess at the structure, which DFT may not use (24 atoms): 7 s on 4 vCPUs (AMD EPYC).", "The learned potential PET-OMat, screening and relaxations of candidate slabs, 4 runs: from 73 s (at most 96 atoms, 1 face) to 6.5 min (at most 96 atoms, 10 faces) on 16 vCPUs (AMD EPYC), summing to 14 min.", "r²SCAN+U relaxation in a fixed cell, 9 runs (spin-polarised): from 1.8 min (24 atoms, 132 k-points, 8 steps) to 24 min (96 atoms, 12 k-points, cell with vacuum, 8 steps) on 16 vCPUs, summing to 1.9 h.", "r²SCAN+U single point, 12 runs (spin-polarised): from 24 s (24 atoms, 144 k-points) to 7.4 min (144 atoms, 12 k-points, cell with vacuum) on 16 vCPUs, summing to 38 min.", "r²SCAN+U single point with band energies, 4 runs (spin-polarised): from 27 s (24 atoms, 105 k-points, bands at 1 k-point) to 21 min (144 atoms, 12 k-points, bands at 17 k-points, cell with vacuum) on 16 vCPUs, summing to 45 min.", "r²SCAN+U single point with band energies (24 atoms, 32 k-points, bands at 1 k-point, spin-polarised): 34 s on 4 vCPUs (Intel Xeon).", "HSE06 single point with band energies (24 atoms, 32 k-points, bands at 5 k-points, spin-polarised): 93 s on 16 vCPUs (Intel Xeon).", "HSE06 single point, unfinished (96 atoms, 6 k-points, spin-polarised, cell with vacuum): 13 h on 32 vCPUs (Intel Xeon).", "HSE06 single point, unfinished (72 atoms, 6 k-points, spin-polarised, cell with vacuum): 20 h on 16 vCPUs (AMD EPYC).", "HSE06 single point (72 atoms, 8 k-points, spin-polarised, cell with vacuum): 76 min on 32 vCPUs (AMD EPYC).", "Together these used 818 vCPU-hours.", "These runs were for 3 cuts of its faces together."]}}